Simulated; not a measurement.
{"formula": "Fe2NiPdN", "space_group": "P4/mmm", "property": "surface energy and work function", "of": {"face": "(1 1 0)", "termination": "half a plane of Fe, with NiPdN at 1.37 Å beneath it as cut"}, "method": {"name": "r²SCAN on a slab", "program": "dft", "known_error": "In our r²SCAN tests on four faces of Fe and Ni, work functions were 0.25 to 1.0 eV too low, and Fe's mean surface energy matched measurement; other magnets' are untested."}, "notes": ["The slab was started in the crystal's magnetic order, and no other was tried at the face.", "The surface stress is rough: in our test on one face of a metal, it went from 0.8 to 1.9 N/m with the mesh and the thickness.", "The moments are sizes, for each element's outermost atoms, however deep those lie. Each is within a sphere whose radius is about 0.4 of its atom's shortest bond, so a change in that bond at the face changes the value by that alone.", "The cut leaves half of one plane on each side, and a face that ends in a whole plane can have very different values.", "The slab is bare and stoichiometric. A learned potential (PET-OMat) chose its cut and starting positions, from which r²SCAN relaxed it. A reconstruction may have been missed, and no other thickness was tried.", "The remaining notes are on the crystal's structure and ground state.", "r²SCAN can give a metal moments that are too large, or that the real one lacks, and can choose the wrong order."], "structure": {"cell": {"a": 3.862, "c": 3.766}, "sites": [["Fe", "2e", 0, 0.5, 0.5], ["Ni", "1a", 0, 0, 0], ["Pd", "1c", 0.5, 0.5, 0], ["N", "1b", 0, 0, 0.5]], "relaxed_in": "r²SCAN", "starting_structure": "a calculated one from the Alexandria database", "slab": {"atoms": 40, "thickness_A": 10.9, "surface_cell": {"a": 5.46, "b": 7.53, "gamma": 90.0}}}, "values": {"surface_energy_J_per_m2": 2.13, "work_function_eV": 4.37, "tensile_surface_stress_averaged_over_directions_N_per_m": 1.0, "outer_atoms_move_out_from_slab_middle_A": {"Fe": -0.2}, "moment_within_spheres_of_topmost_atoms_μB": {"Fe": 2.88, "Ni": 0.36, "Pd": 0.44}, "their_moment_within_spheres_in_the_crystal_μB": {"Fe": 2.8, "Ni": 0.36, "Pd": 0.38}}, "ground_state": {"method": "r²SCAN", "program": "dft", "energy_above_hull_meV_per_atom": 0, "magnetic_order": "ferromagnetic"}, "notes_on_the_results": {"notes": ["The cut breaks 19.4 Fe–Ni (2.70 Å), 19.4 Fe–Pd (2.70 Å), 9.7 Fe–Fe (2.73 Å), 9.7 Fe–N (1.93 Å) and 9.7 Ni–Pd (2.73 Å) bonds per nm², for the two new faces together.", "Another cut of this face gives 2.09 J/m², as the mean of its two sides."]}, "run_times": {"this_property": ["The learned potential PET-OMat, first guess at the structure, which DFT may not use (5 atoms): 8 s on 4 vCPUs (AMD EPYC).", "The learned potential PET-OMat, screening and relaxations of candidate slabs, 3 runs (at most 96 atoms): from 29 s (1 face) to 2.1 min (12 faces) on 16 vCPUs (AMD EPYC), summing to 3.4 min.", "r²SCAN relaxation in a fixed cell, 4 runs (spin-polarised, cell with vacuum, 5 steps): from 40 s (40 atoms, 35 k-points) to 1.8 min (20 atoms, 70 k-points) on 16 vCPUs, summing to 4.7 min.", "r²SCAN single point, 5 runs (spin-polarised): from 42 s (20 atoms, 150 k-points, cell with vacuum) to 6.0 min (40 atoms, 80 k-points, cell with vacuum) on 16 vCPUs, summing to 11 min.", "r²SCAN single point, 3 runs (5 atoms, spin-polarised): from 56 s (3,528 k-points) to 2.3 min (3,600 k-points) on 4 vCPUs (Intel Xeon), summing to 4.6 min.", "Together these used 5.4 vCPU-hours.", "These runs were for 4 cuts of its faces together."]}}